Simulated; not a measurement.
{"formula": "Ac2TiVS6", "space_group": "P2_1/c", "property": "magnetic ordering temperature, exchange couplings and magnons", "method": {"name": "r²SCAN linear response, with a classical Monte Carlo", "program": "The DFT code and UppASD 6.0.2", "known_error": "On insulators it came within a fifth of the measured ordering temperature for 10 of 16 in our first test, but within a quarter for only 3 of 11 in a second, where it gave 0.5 to 5 times the measured one."}, "notes": ["The spins are turned slightly, with all the electrons free to relax, and the energy is mapped on E = −Σ J e·e over pairs of unit vectors, so a positive J favours parallel spins.", "The magnons are from linear spin-wave theory without anisotropy.", "The response is on a k-mesh of 64 points, with 212 empty bands and a smearing of 0.05 eV.", "The Curie–Weiss temperature is much rougher than an ordering temperature, and can have the wrong sign where couplings compete.", "A coupling's neighbours are the number of such pairs that an atom of its first site has, on average.", "With the same couplings, quantum spins S would have mean-field and Curie–Weiss temperatures (S + 1)/S times as large as these classical ones.", "The values leave out spin–orbit coupling.", "The remaining notes are on the crystal's structure and ground state.", "r²SCAN can choose the wrong magnetic order, or give one to a crystal that really has none."], "caution": "Some of these results are doubtful; see the notes after them.", "structure": {"cell": {"a": 6.586, "b": 7.046, "c": 11.562, "beta": 124.55}, "sites": [["Ac", "4e", 0.274, 0.0816, 0.7501], ["Ti", "2a", 0, 0, 0], ["V", "2d", 0.5, 0, 0.5], ["S", "4e", 0.1686, 0.0066, 0.2476], ["S", "4e", 0.232, 0.7015, 0.0408], ["S", "4e", 0.3452, 0.1947, 0.0411]], "relaxed_in": "r²SCAN", "starting_structure": "a calculated one from the Alexandria database"}, "values": {"neel_temperature_K": 54, "mean_field_temperature_K": 80, "curie_weiss_temperature_K": -140, "model_keeps_the_order": true, "magnon_bandwidth_meV": 20, "fastest_magnon_speed_km_per_s": 14, "slowest_magnon_speed_km_per_s": 6.6, "mean_spins_with_what_they_induce_μB": {"V": 2.87}, "chief_couplings": [{"pair": "V–V", "distance_Å": 6.59, "neighbours": 2, "spins": "parallel", "J_meV": -1.79}, {"pair": "V–V", "distance_Å": 6.78, "neighbours": 8, "spins": "opposed", "J_meV": -3.55}, {"pair": "V–V", "distance_Å": 7.05, "neighbours": 2, "spins": "parallel", "J_meV": -2.37}, {"pair": "V–V", "distance_Å": 9.64, "neighbours": 2, "spins": "parallel", "J_meV": 0.41}, {"pair": "V–V", "distance_Å": 9.64, "neighbours": 2, "spins": "parallel", "J_meV": -0.13}]}, "ground_state": {"method": "r²SCAN", "program": "dft", "energy_above_hull_meV_per_atom": 0, "magnetic_order": "antiferromagnetic"}, "notes_on_the_results": {"notes": ["In this calculation it is an insulator, with a gap of 0.37 eV. That is judged on a k-mesh, between whose points so narrow a gap may close.", "All of one atom's couplings add up to: V +20.6 meV. In such a sum each counts as positive where it favours this order. The model fades them out between 7 and 14 Å, and each sum is of the faded ones, though the chief couplings are given whole. In the model, parallel spins lie 28 meV per spin above this order, with the structure held.", "In the model this order is stable against every small turn, so no spiral, canting or other order lies lower.", "In our tests this response put near neighbours' couplings up to about 4 meV too far in favour of the order that it started from. With couplings as weak as these, that can decide whether the order is stable, and raise its temperature and its magnons' energies and speeds.", "The remaining notes are on the crystal's structure and ground state.", "Without a U, the gap in r²SCAN of a compound with moments on an open d shell can be several times too narrow."]}, "run_times": {"this_property": ["r²SCAN single point (20 atoms, 36 k-points, spin-polarised, light settings): 38 s on 16 vCPUs (Intel Xeon).", "r²SCAN single point with exchange couplings (20 atoms, 64 k-points, spin-polarised): 18 min on 16 vCPUs (Intel Xeon).", "UppASD, classical Heisenberg Monte Carlo temperature scan with the model's ground state and spin waves (2 spins and 52 couplings per cell, supercells of some thousands of spins): 24 s on 16 vCPUs (AMD EPYC).", "Together these used 5.0 vCPU-hours."]}}